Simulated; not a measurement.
{"formula": "Fe2InI8", "space_group": "Cm", "property": "effective masses", "method": {"name": "r²SCAN+U+rVV10 without spin–orbit coupling or phonons, as the bare bands' conductivity masses, averaged over each edge's carriers at 300 K", "program": "The DFT code and BoltzTraP2 26.3.1"}, "notes": ["A carrier's mass is the harmonic mean over directions.", "The distance to the next band is the least at one k-point, among the states within 0.1 eV of the edge.", "Spin–orbit coupling on its heavy atoms can change the masses markedly.", "The moments are held in their order, which a real crystal may have lost at 300 K. Another order, even of nearly the same energy, can halve or double a heavy mass.", "Values are capped at 50 mₑ. A heavier mass is only rough, and the interpolation's noise can make it far too light.", "These masses can depend strongly on the U, and with the same U two codes differed by a quarter in one of our tests. Real carriers in such a crystal may hop as small polarons, which are left out.", "The remaining notes are on the crystal's structure and ground state.", "In our tests on five chlorides and bromides, the gap in r²SCAN with a U was up to 1.5 eV too narrow.", "With spin–orbit coupling a gap in r²SCAN+U+rVV10 is usually too narrow, so it needn't be nearer the real one than the gap without.", "r²SCAN+U+rVV10 can choose the wrong magnetic order, or give one to a crystal that really has none.", "With a U, an order of the d orbitals can distort a crystal far more than it really does."], "caution": "Some of these results are doubtful; see the notes after them.", "structure": {"cell": {"a": 14.697, "b": 8.438, "c": 6.91, "beta": 91.46}, "sites": [["Fe", "2a", 0, 0, 0], ["Fe", "2a", 0.3534, 0, 0.2208], ["In", "2a", 0.1724, 0, 0.6146], ["I", "2a", 0.0042, 0, 0.3834], ["I", "2a", 0.3555, 0, 0.8495], ["I", "2a", 0.5161, 0, 0.3347], ["I", "2a", 0.8338, 0, 0.8842], ["I", "4b", 0.0994, 0.2401, 0.8582], ["I", "4b", 0.2635, 0.2376, 0.3656]], "relaxed_in": "r²SCAN+U+rVV10 (U = 2.5 eV on Fe)", "starting_structure": "a calculated one from the Alexandria database"}, "values": {"electron_mass_mₑ": 4.7, "electron_masses_by_direction_mₑ": {"along b": 2.1, "at 2° from c": 9.2, "at 2° from the normal to the bc plane": 19}, "electron_density_of_states_mass_mₑ": 3.5, "effective_density_of_conduction_states_at_300_K_per_cm3": 1.6e+20, "distance_to_the_next_conduction_band_of_its_spin_eV": 0.07, "hole_mass_mₑ": 1.7, "hole_masses_by_direction_mₑ": {"along b": 0.62, "along a": 7.4, "normal to the ab plane": "over 50"}, "hole_density_of_states_mass_mₑ": 3.2, "effective_density_of_valence_states_at_300_K_per_cm3": 1.4e+20, "distance_to_the_next_valence_band_of_its_spin_eV": 0.06}, "ground_state": {"method": "r²SCAN+U+rVV10", "program": "dft", "energy_above_hull_meV_per_atom": 85, "magnetic_order": "antiferromagnetic"}, "notes_on_the_results": {"notes": ["Holes: 0.62 mₑ along b, 7.36 along a and 83 normal to the ab plane, with a harmonic mean of 1.71. Their density-of-states mass, with all bands and valleys, is 3.21 mₑ. At the edge's own wavevector, the next band of its spin lies 0.13 eV lower. Among the states within 0.1 eV of the edge, that vertical distance falls to about 0.06 eV.", "The gap of these bands, 0.81 eV, is well under HSE06's, 1.42, but HSE06 can overstate the gaps of such compounds, so either may be the nearer.", "The magnetic cell is twice as large as the crystal's primitive cell. That folds the bands, so the next band can be the same one, brought from another wavevector.", "The remaining notes are on the crystal's structure and ground state.", "The crystal's relaxation began in space group C2/m with 11 atoms in the primitive cell, and didn't keep that symmetry.", "The ground state's band edges weren't searched for again with spin–orbit coupling, so its gap with that may be too wide."], "on_the_method": {"known_error": "We have no test on magnets or on bands as narrow as its electrons', whose masses depend strongly on the functional and the U, and whose real carriers often hop as small polarons."}}, "run_times": {"this_property": ["r²SCAN+U+rVV10 single point with band energies, 5 runs (22 atoms, 48 k-points, spin-polarised): from 79 s (bands at 26 k-points) to 17 min (bands at 320 k-points) on 16 vCPUs (Intel Xeon), summing to 56 min.", "BoltzTraP2, band interpolation and Boltzmann transport (22 atoms, 24 bands, 427 irreducible k-points): 7 s on 4 vCPUs (AMD EPYC).", "Together these used 15 vCPU-hours."]}}